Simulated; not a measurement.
{"material": "amorphous SiO₂/largely crystalline HfO₂ with an oxide layer of 50% Al and 50% Ra", "family": "dipole layers between amorphous silica and largely crystalline hafnia", "design": {"dopant": "Ra", "codopant": "Al", "share": 50}, "added_cations_1e14_per_cm2": {"Al": 3.63, "Ra": 3.63}, "method": "Learned potentials made this structure. NEP89 quenched the two films, and PET-MAD relaxed them, and then, with every mass set to 25 u, melted the middle of the stack at 5000 K, held it at 3200 K for 4.5 ps, cooled it to 1400 K in 9 ps and then to 100 K, and relaxed it. r²SCAN at 500 eV (PAW, Γ point, dipole correction) then relaxed it for up to 12 steps, towards 0.12 eV/Å. Atoms tagged 0 stayed where the potentials put them, and those tagged 2 moved as one body. The undoped stacks' and crystalline oxides' values were calculated beforehand in the DFT code, with the same PAW files. A threshold shift is the vacuum step of a blank, which is the same stack with a layer of HfO₂, less this stack's.", "check_against_measurements": "This method missed its check: for six elements, differences between mean shifts were 0.32 V off, where 0.25 was allowed and predicting no change gives 0.44. That supports a large change's direction, and not its size. The other quantities are unchecked. Measured with Al alone, in other stacks: +40 mV for each 10¹⁴/cm² (Suarez-Segovia et al., IEEE Electron Device Letters), and +0.12 V for 0.56 nm of its oxide (Zheng et al., IEEE Transactions on Electron Devices, 2022). No measured shift was compared for Ra.", "limits": "There is no silicon channel, gate metal or fixed charge, and the layer was put at the interface by hand. The potentials have no explicit long-range electrostatics. PET-MAD's energies favour large dipoles more than r²SCAN's do, so it probably exaggerates differences between layers. The slab's free faces can set its gap. The melt's height is fixed by an assumed volume for each oxide, which the added thickness mostly repeats.", "note": "This is one small glass. Its step scatters from glass to glass by 0.6 to 1.2 V, depending on the layer, so only the mean of many is a prediction. A state's shares are as the DFT code divides it among the atoms, and another division would give other shares.", "zero_of_the_shifts": "The blank only adds HfO₂ to HfO₂, which should shift nothing, yet its vacuum step lies 0.26 ± 0.05 V from that of the stack with no layer, for an unknown cause. So the zero of these shifts is unsure by about that much, and those from the blank were mostly more negative than the measured ones.", "threshold_shift_of_all_cells_V": {"mean": -0.494, "standard_error": 0.077, "cells": 127, "mean_from_the_stack_with_no_layer": -0.227}, "r2SCAN": {"vacuum_step_hafnia_less_silica_eV": -0.822, "slab_gap_eV": 4.102, "highest_filled_state_shares": {"Si": 0.0, "O": 0.94, "Hf": 0.05, "Ra": 0.0, "Al": 0.0}, "lowest_empty_state_shares": {"Si": 0.03, "O": 0.6, "Hf": 0.22, "Ra": 0.11, "Al": 0.04}, "threshold_shift_V": -0.445, "largest_force_left_eV_per_angstrom": 0.06, "dopants": {"Al": {"effective_coordination_number": 3.93, "oxygen_bond_angstrom": 1.767, "share_of_its_oxygens_on_Si": 0.38, "share_of_its_oxygens_on_Hf": 0.46}, "Ra": {"effective_coordination_number": 6.08, "oxygen_bond_angstrom": 2.811, "share_of_its_oxygens_on_Si": 0.29, "share_of_its_oxygens_on_Hf": 0.62}}, "Si_O_Si_bridges": 45, "oxygens_on_one_Si": 6, "O_O_bonds": 0}, "structure_from_the_learned_potentials": {"cell_angstrom": [10.5, 10.5, 29.0], "elements": "Si O Si O O O O O O Si O O Si O O O Si O O O Si O O O Si O O O O O Si O Si Si Si Si Si Si O O O O O Si Si O O O Si O O Si O Si Si O O Si O Si O O O O Si O O O O O Si O O O O Hf O O O O Hf O O Hf O Hf Hf O O O O O Hf O Hf O Hf O Hf Hf Hf O Hf O Hf O Hf O Hf O O Hf O O Hf O Hf O O O O O O Hf Hf Hf Hf O O O O Hf O O O O O O O O O Hf O O O O O Ra O Ra Al Al Al O O O Al Ra O Ra O O", "tags": "110101100111101110000000111110101111000111001001001010011001101110010001122221121222121211112112111212122211222112112211121112211222222211112212111111111111111111", "positions_angstrom": [[0.966, 2.707, 12.54], [9.895, 2.287, 12.301], [9.562, 9.841, 6.384], [9.866, 8.069, 11.795], [8.583, 8.67, 5.776], [1.442, 4.018, 11.726], [1.793, 1.446, 11.934], [3.155, 3.699, 7.94], [9.185, 4.072, 5.68], [4.57, 4.061, 10.624], [2.903, 0.499, 9.668], [3.797, 2.672, 10.87], [8.021, 8.277, 9.477], [2.905, 9.26, 7.672], [3.771, 8.669, 10.262], [5.871, 3.549, 9.8], [2.697, 9.437, 9.309], [1.441, 1.63, 7.375], [7.373, 2.01, 5.859], [2.531, 6.176, 7.39], [7.741, 3.559, 6.311], [5.068, 5.57, 7.669], [2.299, 7.861, 5.449], [6.284, 1.317, 8.131], [2.501, 1.792, 10.51], [1.44, 2.673, 9.644], [9.581, 7.894, 9.226], [4.788, 4.748, 12.087], [7.603, 1.077, 12.295], [8.574, 0.166, 7.401], [7.169, 10.128, 11.655], [7.752, 3.458, 7.966], [4.358, 8.887, 11.774], [6.926, 2.586, 9.027], [4.158, 6.062, 12.907], [8.376, 2.388, 11.66], [7.122, 0.737, 6.874], [2.515, 6.272, 5.772], [0.587, 4.054, 7.395], [3.442, 9.508, 12.964], [2.513, 6.146, 12.807], [3.737, 5.245, 9.84], [2.121, 0.061, 5.471], [1.067, 1.28, 5.806], [8.302, 7.665, 12.166], [4.037, 5.784, 5.295], [10.129, 0.573, 5.472], [1.27, 8.937, 9.911], [3.575, 5.255, 8.224], [0.416, 9.106, 6.896], [8.004, 6.505, 13.201], [7.108, 8.424, 6.475], [0.919, 6.397, 10.68], [5.492, 5.781, 6.109], [1.964, 9.177, 6.346], [7.793, 9.77, 10.17], [5.579, 9.951, 11.596], [1.657, 3.068, 8.111], [7.347, 8.009, 8.035], [1.18, 5.573, 12.064], [7.556, 7.319, 10.728], [6.373, 9.893, 6.316], [4.804, 7.408, 12.272], [1.309, 2.949, 14.09], [0.199, 7.834, 10.398], [0.985, 2.749, 5.097], [1.237, 5.369, 5.224], [8.09, 2.164, 10.088], [6.233, 7.219, 5.843], [6.572, 4.59, 5.783], [0.334, 4.105, 5.794], [7.74, 9.081, 12.77], [6.822, 9.031, 16.819], [2.266, 8.152, 22.082], [0.503, 3.218, 23.897], [4.015, 7.038, 22.369], [5.76, 5.631, 21.883], [9.309, 1.354, 18.259], [7.31, 9.468, 19.697], [7.519, 0.411, 23.834], [5.599, 0.042, 19.874], [4.011, 3.222, 23.896], [0.509, 0.409, 23.84], [4.009, 1.787, 22.371], [7.482, 4.242, 19.91], [0.515, 7.035, 22.376], [9.226, 5.35, 19.796], [7.507, 3.221, 23.893], [7.609, 6.813, 20.22], [9.316, 9.134, 18.199], [2.414, 0.948, 18.033], [1.476, 8.894, 17.031], [9.257, 4.371, 23.47], [9.244, 3.896, 18.14], [5.735, 5.414, 19.745], [2.253, 0.374, 21.886], [9.262, 0.026, 19.712], [5.276, 0.787, 14.537], [7.565, 2.721, 18.441], [2.257, 4.37, 23.471], [2.367, 0.06, 19.876], [5.759, 2.902, 22.076], [0.477, 7.908, 18.522], [4.007, 5.662, 23.837], [0.505, 1.784, 22.368], [4.021, 8.47, 23.897], [7.612, 7.922, 18.393], [0.436, 4.25, 20.023], [5.76, 4.372, 23.465], [7.514, 8.471, 23.895], [5.765, 8.155, 22.074], [5.948, 0.213, 16.357], [0.564, 1.455, 20.196], [9.258, 5.631, 21.89], [2.312, 5.333, 19.78], [2.21, 3.704, 18.38], [9.268, 9.623, 23.466], [9.268, 8.152, 22.082], [3.974, 1.519, 20.212], [3.982, 9.435, 19.564], [0.676, 9.453, 19.84], [0.52, 8.467, 23.903], [9.301, 6.632, 18.122], [4.012, 2.74, 18.316], [0.436, 2.744, 18.606], [7.51, 1.787, 22.364], [5.768, 9.62, 23.466], [6.081, 6.589, 18.135], [3.995, 6.618, 20.245], [5.762, 0.378, 21.883], [7.506, 5.663, 23.843], [7.515, 7.038, 22.37], [4.012, 0.411, 23.839], [2.256, 2.899, 22.085], [9.263, 0.377, 21.879], [2.251, 5.626, 21.887], [0.456, 6.785, 20.26], [5.365, 1.01, 18.105], [4.104, 4.195, 19.783], [7.304, 1.705, 16.471], [0.509, 5.66, 23.848], [2.266, 9.62, 23.471], [7.435, 1.493, 20.098], [9.257, 2.905, 22.077], [8.564, 4.148, 14.785], [4.035, 9.666, 16.072], [2.255, 0.64, 15.158], [5.93, 3.504, 14.621], [4.567, 5.819, 14.43], [9.489, 0.902, 15.329], [3.752, 10.44, 14.371], [2.113, 2.396, 15.562], [2.471, 10.251, 16.722], [0.653, 2.568, 16.541], [1.861, 6.407, 18.115], [10.417, 5.477, 13.074], [8.717, 4.917, 13.232], [10.482, 5.2, 15.916], [3.644, 2.882, 16.253], [4.03, 7.028, 16.645], [5.817, 3.695, 17.988], [7.848, 3.814, 12.159]]}, "structure_after_r2SCAN": {"cell_angstrom": [10.5, 10.5, 29.0], "elements": "Si O Si O O O O O O Si O O Si O O O Si O O O Si O O O Si O O O O O Si O Si Si Si Si Si Si O O O O O Si Si O O O Si O O Si O Si Si O O Si O Si O O O O Si O O O O O Si O O O O Hf O O O O Hf O O Hf O Hf Hf O O O O O Hf O Hf O Hf O Hf Hf Hf O Hf O Hf O Hf O Hf O O Hf O O Hf O Hf O O O O O O Hf Hf Hf Hf O O O O Hf O O O O O O O O O Hf O O O O O Ra O Ra Al Al Al O O O Al Ra O Ra O O", "tags": "110101100111101110000000111110101111000111001001001010011001101110010001122221121222121211112112111212122211222112112211121112211222222211112212111111111111111111", "positions_angstrom": [[0.894, 2.594, 12.489], [9.842, 2.136, 12.194], [9.562, 9.841, 6.384], [9.846, 8.034, 11.811], [8.583, 8.67, 5.776], [1.37, 3.92, 11.708], [1.786, 1.375, 11.89], [3.155, 3.699, 7.94], [9.185, 4.072, 5.68], [4.555, 4.021, 10.616], [2.898, 0.412, 9.678], [3.792, 2.613, 10.79], [8.002, 8.26, 9.49], [2.905, 9.26, 7.672], [3.811, 8.534, 10.158], [5.872, 3.535, 9.794], [2.701, 9.355, 9.309], [1.441, 1.63, 7.375], [7.373, 2.01, 5.859], [2.531, 6.176, 7.39], [7.741, 3.559, 6.311], [5.068, 5.57, 7.669], [2.299, 7.861, 5.449], [6.284, 1.317, 8.131], [2.495, 1.727, 10.478], [1.432, 2.62, 9.623], [9.563, 7.896, 9.236], [4.737, 4.642, 12.103], [7.479, 1.071, 12.235], [8.574, 0.166, 7.401], [7.091, 10.079, 11.647], [7.752, 3.458, 7.966], [4.308, 8.734, 11.707], [6.918, 2.578, 9.013], [4.084, 5.954, 12.913], [8.329, 2.34, 11.575], [7.122, 0.737, 6.874], [2.515, 6.272, 5.772], [0.587, 4.054, 7.395], [3.249, 9.331, 12.768], [2.45, 6.064, 12.708], [3.734, 5.222, 9.837], [2.121, 0.061, 5.471], [1.067, 1.28, 5.806], [8.277, 7.619, 12.182], [4.037, 5.784, 5.295], [10.129, 0.573, 5.472], [1.29, 8.835, 9.929], [3.575, 5.255, 8.224], [0.416, 9.106, 6.896], [7.98, 6.455, 13.21], [7.108, 8.424, 6.475], [0.802, 6.292, 10.662], [5.492, 5.781, 6.109], [1.964, 9.177, 6.346], [7.737, 9.747, 10.167], [5.514, 9.829, 11.593], [1.657, 3.068, 8.111], [7.347, 8.009, 8.035], [1.09, 5.473, 12.052], [7.544, 7.293, 10.73], [6.373, 9.893, 6.316], [4.771, 7.28, 12.254], [1.176, 2.777, 14.052], [0.173, 7.773, 10.413], [0.985, 2.749, 5.097], [1.237, 5.369, 5.224], [8.09, 2.068, 10.008], [6.233, 7.219, 5.843], [6.572, 4.59, 5.783], [0.334, 4.105, 5.794], [7.715, 9.056, 12.759], [6.383, 8.56, 16.776], [1.932, 7.616, 21.938], [0.169, 2.683, 23.753], [3.68, 6.502, 22.225], [5.426, 5.096, 21.739], [8.986, 0.87, 18.153], [6.968, 8.936, 19.584], [7.185, -0.124, 23.69], [5.274, -0.485, 19.727], [3.676, 2.687, 23.752], [0.175, -0.126, 23.696], [3.674, 1.252, 22.227], [7.177, 3.716, 19.822], [0.18, 6.5, 22.232], [8.896, 4.849, 19.635], [7.172, 2.685, 23.749], [7.286, 6.301, 20.084], [8.986, 8.63, 18.101], [2.088, 0.504, 17.903], [1.238, 8.463, 17.016], [8.923, 3.835, 23.326], [8.909, 3.411, 18.007], [5.43, 4.859, 19.587], [1.919, -0.161, 21.741], [8.922, -0.478, 19.576], [5.002, 0.495, 14.436], [7.263, 2.216, 18.334], [1.922, 3.834, 23.326], [2.027, -0.446, 19.722], [5.424, 2.367, 21.931], [0.153, 7.431, 18.415], [3.673, 5.126, 23.693], [0.17, 1.249, 22.224], [3.687, 7.935, 23.753], [7.286, 7.409, 18.252], [0.094, 3.747, 19.897], [5.426, 3.836, 23.32], [7.18, 7.935, 23.751], [5.431, 7.619, 21.93], [5.652, -0.199, 16.227], [0.251, 0.948, 20.063], [8.924, 5.095, 21.746], [1.985, 4.83, 19.636], [1.887, 3.208, 18.297], [8.934, 9.088, 23.322], [8.934, 7.617, 21.938], [3.637, 0.99, 20.09], [3.646, 8.931, 19.42], [0.344, 8.946, 19.75], [0.185, 7.932, 23.759], [8.993, 6.143, 17.97], [3.686, 2.244, 18.236], [0.098, 2.253, 18.477], [7.176, 1.251, 22.22], [5.433, 9.084, 23.322], [5.838, 6.003, 17.981], [3.674, 6.104, 20.067], [5.428, -0.158, 21.739], [7.172, 5.128, 23.698], [7.18, 6.502, 22.226], [3.677, -0.124, 23.695], [1.922, 2.363, 21.941], [8.929, -0.158, 21.735], [1.917, 5.091, 21.743], [0.122, 6.283, 20.128], [5.039, 0.523, 17.983], [3.775, 3.672, 19.707], [6.977, 1.31, 16.379], [0.174, 5.124, 23.703], [1.932, 9.085, 23.327], [7.105, 0.96, 19.977], [8.923, 2.37, 21.933], [8.415, 3.834, 14.612], [3.704, 9.359, 15.907], [1.903, 0.281, 15.002], [5.653, 3.311, 14.747], [4.397, 5.702, 14.444], [9.103, 1.008, 14.874], [3.473, 10.17, 14.254], [1.834, 2.006, 15.496], [2.114, 9.856, 16.551], [0.364, 2.17, 16.425], [1.514, 5.908, 17.981], [10.334, 5.36, 13.065], [8.607, 4.821, 13.192], [10.412, 4.832, 15.879], [3.366, 2.437, 16.182], [3.748, 6.829, 16.746], [5.498, 3.205, 17.937], [7.865, 3.807, 11.964]]}, "run_times": ["melt and quench of 2 cells with the learned potential PET-MAD, 64 runs (162 atoms): 1,942 to 4,843 s each on 4 vCPUs (AMD EPYC, Intel Xeon).", "r²SCAN relaxation, 128 runs (162 atoms): 213 to 3,487 s each on 16 vCPUs (AMD EPYC, Intel Xeon).", "HSE06 single point, 4 runs (162 atoms): 489 to 642 s each on 16 vCPUs (AMD EPYC)."]}